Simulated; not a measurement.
{"formula": "Mg2ScSe3", "space_group": "C2/m", "property": "Bader charges", "method": {"name": "r²SCAN, with Bader's analysis of the density", "program": "our DFT code", "known_error": "In our tests on over 100 crystals, our DFT code's and VASP's mean charges of an element differed by 0.01 e in the median, and by about 0.3 e at most, in perchlorates, where our DFT code's match a calculation with all the electrons."}, "notes": ["Sites are numbered by element in the order of the structure's list, and are given only where an element's atoms differ by 0.05 e or more.", "A range is over the atoms of one site, which the magnetic order or its distortion makes unlike.", "A Bader charge is not an oxidation state: in a salt it's usually smaller, and in an alloy it also counts how the atoms share the space.", "Our own script averages the atoms' charges, and gives any maximum of the density on a bond between two like atoms of a non-metal or metalloid to those atoms.", "Electrons between the atoms, as in an electride, count as an atom's unless the density has a maximum there.", "The remaining notes are on the crystal's structure and ground state.", "r²SCAN can give a metal moments that are too large, or that the real one lacks, and can choose the wrong order."], "caution": "The crystal's structure or ground state is in some doubt; see the notes after the results.", "structure": {"cell": {"a": 14.495, "b": 3.848, "c": 9.316, "beta": 105.46}, "sites": [["Mg", "4i", 0.1655, 0, 0.8337], ["Mg", "4i", 0.3321, 0, 0.665], ["Sc", "2a", 0, 0, 0], ["Sc", "2d", 0, 0.5, 0.5], ["Se", "4i", 0.1408, 0, 0.5303], ["Se", "4i", 0.1966, 0, 0.1414], ["Se", "4i", 0.4742, 0, 0.198]], "relaxed_in": "r²SCAN", "starting_structure": "a calculated one from the Alexandria database"}, "values": {"mean_charges_e": {"Mg": 1.67, "Sc": 1.54, "Se": -1.63}, "charges_of_unlike_sites_e": {"Sc1": 1.51, "Sc2": {"from": 1.54, "to": 1.6}, "Se1": -1.63, "Se2": -1.65, "Se3": -1.6}, "mean_basin_volumes_Å3": {"Mg": 6.1, "Sc": 11.9, "Se": 33.7}}, "ground_state": {"method": "r²SCAN", "program": "our DFT code", "energy_above_hull_meV_per_atom": 93, "magnetic_order": "antiferromagnetic"}, "notes_on_the_results": {"notes": ["The remaining notes are on the crystal's structure and ground state.", "In its magnetic order, a distortion shifts atoms by up to 0.03 Å, which is averaged out in the structure that is given."]}, "run_times": {"this_property": ["Our DFT code, r²SCAN single point with Bader charges (48 atoms, 120 k-points, spin-polarised): 6.1 min on 32 vCPUs (AMD EPYC)."]}}